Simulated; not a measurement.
{"formula": "NaP", "space_group": "P2_12_12_1", "property": "point defect", "of": {"defect": "N on P's site", "site": ["P", "4a", 0.1121, 0.5566, 0.5338]}, "method": {"name": "r²SCAN supercell at one k-point, searched from several starting structures in PBEsol, corrected for its size, and set against HSE06's band edges", "program": "VASP 6.6.1, with our DFT code for the band edges and the permittivity, and pydefect 0.10.1 for the correction", "known_error": "This sort of defect wasn't checked systematically, but donors' levels deeper than 0.1 eV were 0.4 eV from measured ones on average, and anion vacancies' 0.6 eV, and localised holes were up to 0.8 eV too deep; formation energies were 0.5 eV off for Schottky and Frenkel pairs, nearly all in halides, and a like calculation of neutral oxygen vacancies was 0.8 eV off."}, "notes": ["N₂ is taken as no richer than at 1000 K and 1 bar, and all else is at 0 K.", "The remaining notes are on the crystal's structure and ground state.", "The gap in r²SCAN is typically 20 to 30% too narrow, by our tests."], "caution": "Some of these results are doubtful; see the notes after them.", "values": {"host_band_gap_eV": 1.55, "stable_charges": [1, 0, -1], "transition_levels": [{"charges": "+1/0", "above_valence_band_eV": 0.15, "below_conduction_band_eV": 1.4}, {"charges": "0/-1", "above_valence_band_eV": 1.36, "below_conduction_band_eV": 0.19}], "formation_energy_with_fermi_level_at_valence_band_top_eV": {"+2": 1.82, "+1": 1.68, "0": 1.83, "-1": 3.18, "-2": 4.78}, "formation_energy_with_fermi_level_in_mid_gap_eV": 1.83, "growth_for_these_energies": {"favours_the_defect": "most", "chemical_potentials_from_elements_at_0_K_eV": {"N": -1.1, "P": -0.49}, "in_equilibrium_with": ["solid Na₅P₄ (structure by analogy)", "solid NaPN₂ from the Materials Project"]}, "unpaired_electrons": {"+1": 1, "0": 0, "-1": 1}, "capture_of_a_carrier": {"charge_before": -1, "captures": "hole", "zero_phonon_line_eV": 1.36, "relaxation_energy_eV": 0.81, "mean_phonon_energy_meV": 18, "huang_rhys_factor": 45.0, "classical_barrier_to_nonradiative_capture_eV": 0.09, "emission_peak_if_radiative_eV": 0.55, "emission_width_at_300_K_eV": 0.49}}, "structure": {"cell": {"a": 5.605, "b": 6.02, "c": 10.084}, "sites": [["Na", "4a", 0.1149, 0.1125, 0.4185], ["Na", "4a", 0.1557, 0.3349, 0.7843], ["P", "4a", 0.1121, 0.5566, 0.5338], ["P", "4a", 0.1543, 0.1798, 0.1166]], "relaxed_in": "r²SCAN", "starting_structure": "a measured one from the Crystallography Open Database"}, "ground_state": {"method": "r²SCAN", "program": "our DFT code", "energy_above_hull_meV_per_atom": 0, "magnetic_order": "none"}, "notes_on_the_results": {"notes": ["Charges from +2 to −2 were calculated, in a supercell of 64 atoms whose images lie 11.7 Å apart. There, at one mean-value k-point, away from Γ, VASP relaxed 20 defect structures with PBEsol, and then, with r²SCAN, the best at each charge that the defect held. A relaxation stops, often at its first step in the second functional, once it is predicted to gain under 4 meV more in the first or 8 meV in the second, and that gain is counted. One that runs out of steps may have up to 50 meV left. The size correction (after Kumagai and Oba) uses a static permittivity of 10.4 to 14.3 by axis. Of two sites it is on the one that is lowest at a charge of 0, by 0.08 eV in PBEsol. Its other charges were started only there, and on another site its levels may differ.", "Aligned by the mean electrostatic potential, HSE06's valence-band top lies 0.28 eV below r²SCAN's, and its conduction-band bottom 0.07 eV above r²SCAN's, whose gap is 1.20 eV with the supercell's settings. Unless it is said below, a deep level stays put while those edges move, so its depth changes by that edge's shift.", "At the level (+1/0) the hole is localised on and around one N (one with 4 Na and 2 P neighbours). Its energy is taken from the orbital that it empties, in the distorted cell with that orbital filled, since r²SCAN would spread it out, and moves with the valence-band top from r²SCAN to HSE06. In our tests holes that spread this far over their neighbours came out 0.2 to 0.3 eV too deep in a cell of the usual size.", "At a charge of 0, it has 2 P at 1.78 Å, where P had 2 P at 2.22 to 2.25 Å. At a charge of −1, with one unpaired electron and 61% of the atoms' spin on one N, it has 1 P at 1.63 Å, where P had 2 P at 2.22 to 2.25 Å (of which 1 P is now 3.55 Å away), and lies 1.0 Å off the site, and one Na atom has moved 0.8 Å towards the defect's site. At a charge of +1 the defect has the localised hole. 30% of its orbital is on one N, with 42% in all on three P, up to 4.7 Å away. The N's 2 bonds to P, of 1.78 Å, shorten by between 0.03 and 0.09 Å, and its 4 bonds to Na, of 2.57 to 2.90 Å, change by between −0.26 and +0.50 Å. The N moves 0.36 Å relative to those neighbours.", "At a charge of +2 it or the atoms near it can rearrange, but the best such structure that was found misses being stable by 0.14 eV where it comes nearest: it has 2 P at 1.65 to 1.77 Å, where P had 2 P at 2.22 to 2.25 Å, and lies 0.3 Å off the site, and one P atom has moved 1.1 Å towards the defect's site.", "At a charge of −1 the defect can capture a hole from the valence-band top, which frees 1.36 eV. The atoms then move, by 10.5 amu^½ Å in mass-weighted distance, and give 0.81 eV to phonons, so the emission peaks at 0.55 eV. Of that relaxation, 0.12 eV is the correction for the cell's size, mostly for the ions' polarisation beyond it. The motion and its forces are only those within the cell. By the forces that set off that motion, the phonons' mean energy is 18 meV, and so the Huang–Rhys factor is 45. That makes the band 0.28 eV wide at half its height in the cold, and 0.49 eV at 300 K. The two states' parabolas cross 0.09 eV up, which is the classical barrier to capture without light. Any error in HSE06's gap passes into these energies. Stiff modes rule the phonons' mean energy, so the Huang–Rhys factor is a lower bound. In our tests in GaN, this method's emission peaks were 0.15 to 0.9 eV too low.", "At a charge of +1 the hole is no deeper than so loose a carrier can come out too deep, so it may not be localised at all. An electron that might trap itself beside it wasn't sought. Only the nearest neighbours are listed, so longer bonds may be left out.", "Another form of this crystal is 4 meV per atom lower, so this one may be unstable to a distortion that this supercell can't hold."]}, "run_times": {"this_property": ["Our DFT code, r²SCAN single point (16 atoms, 36 k-points): 12 s on 4 vCPUs (AMD EPYC).", "Our DFT code, HSE06 single point (16 atoms, 75 k-points): 2.2 min on 16 vCPUs (AMD EPYC).", "Our DFT code, r²SCAN single point with band energies (16 atoms, 75 k-points, bands at 4 k-points): 16 s on 4 vCPUs (AMD EPYC).", "Our DFT code, r²SCAN DFPT Γ-point phonons, permittivity and Born charges with their ground state (16 atoms, 64 k-points, further k-points of its own for the field's response): 80 s on 16 vCPUs (AMD EPYC).", "pydefect, finite-size charge corrections, 30 runs: 2 to 7 s each on 4 vCPUs (AMD EPYC), summing to 1.9 min.", "Its runs, timed or not, include those on the perfect crystal, and any on an element, but not those behind its hull of competing phases."]}}